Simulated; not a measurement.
{"formula": "Ag2ZnSiO4", "space_group": "Pc", "property": "spontaneous polarisation and its reversal", "method": {"name": "r²SCAN, by the Berry phase along a path from a relaxed non-polar structure, at 0 K", "program": "The DFT code, with our own scripts for that structure, the path, the branch and the barrier", "known_error": "The error of these figures isn't known, since our tests against measurement counted no such run."}, "notes": ["Of six far references that were found, DFT was given only the two that a learned potential, PET-OMat, chose after relaxing each itself. No value here is the potential's.", "The search can miss a real ferroelectric, as in our tests it did NaNO₂, which reverses by turning its groups.", "The remaining notes are on the crystal's structure and ground state.", "r²SCAN puts Cu's and Ag's filled d levels too high, so such a compound's gap is typically 0.8 to 1.5 eV too narrow, and can close."], "caution": "Some of these results are doubtful; see the notes after them.", "structure": {"cell": {"a": 5.467, "b": 5.456, "c": 8.774, "beta": 127.51}, "sites": [["Ag", "2a", 0, 0.1995, 0], ["Ag", "2a", 0.2197, 0.2981, 0.7356], ["Zn", "2a", 0.4809, 0.1914, 0.4924], ["Si", "2a", 0.7343, 0.3115, 0.2442], ["O", "2a", 0.0648, 0.2894, 0.2816], ["O", "2a", 0.4742, 0.1536, 0.0517], ["O", "2a", 0.6248, 0.4017, 0.7112], ["O", "2a", 0.7692, 0.2069, 0.4313]], "relaxed_in": "r²SCAN", "starting_structure": "a measured one from the Crystallography Open Database"}, "values": {"spontaneous_polarisation_μC_per_cm2": null, "switching_barrier_upper_bound_meV_per_atom": null, "polar_well_depth_upper_bound_meV_per_atom": null, "ideal_switching_field_upper_bound_MV_per_cm": null}, "ground_state": {"method": "r²SCAN", "program": "dft", "energy_above_hull_meV_per_atom": 15, "magnetic_order": "none"}, "notes_on_the_results": {"notes": ["This run failed a check, so its figures are only in these notes, as calculated, and aren't given as values. The route that was found is so long and so high that it says little of the crystal's own polarisation.", "The polarisation came out as 88.4 μC/cm², along [−1 0 0.32]. The polarisation is the change from the reference, a non-polar structure halfway to the reversed crystal, on the one branch that the Berry phase follows over 11 points of a path from there to the crystal, which are interpolated and not relaxed. It is the charge that this route carries, and one that moves other atoms, or turns whole molecules, can give another size or the opposite sign.", "Relaxed with its symmetry held, the reference has space group Pban, and came out 174 meV per atom above the crystal.", "With its own axes and origin (choice 2), it has a = 5.96 Å, b = 6.607 Å and c = 5.34 Å, with Ag at 4k (0.25, 0.25, 0.2522), Zn at 2b (0.75, 0.25, 0), Si at 2c (0.75, 0.25, 0.5) and O at 8m (0.0958, 0.6224, 0.2944).", "From the reference to the crystal, the crystal's sites move along the polarisation by Ag1 +0.36, Ag2 +0.91, Zn +0.41, Si +0.89, O1 −0.01, O2 +0.31, O3 +0.17 and O4 −0.48 Å, measured from the mean of the O atoms. The largest shift in any direction is 1.54 Å, of Zn.", "Barrier to reversal: at most 963 meV per atom, at 48% of the way from the crystal to the reference. The points between the two are interpolated and not relaxed, so the hump may be far smaller or absent on a better path, and another route could be easier. Without the hump, the barrier would be the reference's own height.", "Ideal switching field: at most 418 MV/cm, from the path's steepest slope of the energy against the polarisation, with the whole crystal turning over at once. Real crystals switch at far lower fields, by moving the walls between domains, if they don't break down first.", "The path has a gap at every point that was calculated, and the reference's is 0.41 eV.", "Another reference, in space group Cmme, lies 528 meV per atom above the crystal. It gives no polarisation, since it has no gap, or one under 0.15 eV, in r²SCAN (whose gaps are usually too narrow).", "The search found only far references, which take a large shear, or a shift of over 1.2 Å for some atom or 0.56 Å as a root mean square. A real crystal may well not switch by so long a route.", "A path with a barrier of over 300 meV per atom doesn't show that a field could reverse the crystal."]}, "run_times": {"this_property": ["The learned potential PET-OMat, screening of polarisation-switching paths (16 atoms, 6 paths): 43 s on 4 vCPUs (AMD EPYC).", "r²SCAN relaxation, 6 runs (16 atoms): from 7 s (90 k-points, 3 steps) to 20 s (200 k-points, 6 steps) on 16 vCPUs (AMD EPYC), summing to 87 s.", "r²SCAN single point with band energies (16 atoms, 120 k-points, bands at 198 k-points): 11 s on 16 vCPUs (AMD EPYC).", "r²SCAN single point with band energies (16 atoms, 120 k-points, bands at 5 k-points): 12 s on 4 vCPUs (AMD EPYC).", "r²SCAN single point with Berry-phase polarisation, 11 runs (16 atoms, 180 k-points): 30 to 86 s each on 16 vCPUs, summing to 8.1 min.", "Together these used 2.7 vCPU-hours."]}}